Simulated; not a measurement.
{"property": "capture of carriers at a defect's level", "host": "zinc-blende GaAs", "formula": "GaAs", "space_group": "F-43m", "defect": "Ga on a site of As next to Ga on a site of As", "symbol": "Ga_As–Ga_As", "level": "(-1/-2)", "series": ["Capture at the levels of Ga_As–Ga_As in zinc-blende GaAs", "Capture at the (-1/-2) level of Ga_As in zinc-blende GaAs, alone and with a neighbouring defect"], "method": "Every value is calculated by DFT, and not measured, in our plane-wave PAW DFT code. Each is under its method's name: the screened hybrid HSE06; DD-r²SCAN, which is r²SCAN with a share of 1/ε∞ = 0.086 of unscreened exact exchange; the middle-range hybrid HISS; or plain r²SCAN, whose gap is too narrow. The cell has 216 sites, on r²SCAN's lattice, with one mean-value k-point and smooth cutoffs centred on 300 eV (HSE06 and HISS) and 360 eV (DD-r²SCAN and r²SCAN). The defect's runs and the band edges take large frozen cores for As. Each charge's start came from a search of many sites, shapes and spins in r²SCAN and HSE06, on an earlier build. HSE06 relaxed those starts. To find two states that a downhill path joins, one charge's structure is then given the other charge and relaxed. Each method relaxed both states at those spins, and followed each along the line through the minima, with closed shells kept unpolarised. Lower electronic states were searched for at both minima's structures, and not at the other points. The points take a looser SCF tolerance than the default, which moved a test's energy by under 0.2 meV. Where the carrier leaves its orbital on the defect, the difference of the two curves is extended as a straight line. Levels have Kumagai and Oba's correction (Phys. Rev. B 89, 195205), and count from that method's own band edges. The ions beyond the cell are added, as a second vibration that a point charge displaces, to the relaxation energies, Huang–Rhys factors, light, barriers and cross-sections. Cross-sections follow Alkauskas, Yan and Van de Walle (Phys. Rev. B 90, 075202), on each method's anharmonic curves. All take HSE06's electron–phonon coupling with the bands within 26 meV of the edge, uncorrected for the cell's charge, and a point charge's Sommerfeld factor at HSE06's harmonic mean mass. That analysis is by our own code. There is no spin–orbit coupling, dispersion term, vibrational entropy or narrowing of the gap by vibrations.", "lab_check": {"result": "This kind missed most of the marks that were set before it was compared with measurements. Only its levels passed. The figures are HSE06's, mostly for Si, Ge and GaN, and no gate oxide or silicon nitride was checked.", "levels": "Passed in HSE06 and DD-r²SCAN, and missed in the other two. 55 of 57 were found, and missed by 0.13 eV on average (10% of the gap), and by up to 0.67. DD-r²SCAN's missed by 0.13, HISS's by 0.18 and r²SCAN's by 0.28. Differences within a host missed by 0.14 eV, which is 90% of their mean size, though those over 0.2 eV had the right sign in 93% of pairs. The only three in oxides (Ga₂O₃ and ZnO) were all about 0.4 eV too shallow (34 to 71% of their depth). HSE06's gaps of GaN and AlN are 8% too narrow, and the other hybrids' 5 to 16% too wide. Oxides' gaps may be further off.", "relaxation_energies": "Missed. 20 were too large by 0.17 eV on average (53% of the measured mean), as an offset and not a factor, and the other hybrids' were larger still. In GaN about 0.07 eV of that comes from how the measured ones are defined. Changes within a host were good to 28%, and those over 0.1 eV had the right sign in 96% of pairs. Ten phonon energies were 37% too low, largely as they leave out the ions beyond the cell.", "light": "Missed. All 16 energies were too low, by 0.45 eV on average (17%; DD-r²SCAN's missed by 12% and HISS's by 11%) and by up to 1.3 in ZnO, though changes over 0.2 eV within a host all had the right sign. Ten widths in GaN were within 11% on average, but their order was unreliable.", "cross_sections": "Missed badly. 30 of 44 got a value. The 16 that release under three times their relaxation energy were off by a median factor of 10, and by up to 10⁵. The other 14 were off by a median factor of about 6,000, and by up to 10¹⁰ or more, nearly all too low, as were all 7 at attractive centres.", "barriers": "Missed. The cross-sections' own had a value for only 11, which missed by 0.02 eV on average, or as much as their size. Of the 16 classical barriers on the curves, 8 were under 0.1 eV, and the rest were 0.12 to 2.3 eV. So a high barrier or a small cross-section here doesn't show that the real capture is slow."}, "known_error": "A random sample, of 69 levels of 25 defects, was repeated in HSE06 in a cell about twice as large, at one k-point. In gaps over 2 eV the levels moved by 0.3% of the gap on average, the relaxation energies by 1.5% of their mean and the barriers by 5% of theirs. In narrower gaps those were 1.3%, 7% and 27%, the last mostly in a few cases. Cross-sections typically moved under twofold, but at worst by over 10⁵ (in Ge). By the later, fuller set of those repeats, about one in nine distances between the minima, and one in seven Huang–Rhys factors, moved by 10% or more. Searching 26 crossings in all coordinates changed their barriers by about 20% of their mean, and lowered 5 by over 0.1 eV. In a small cell, VASP's HSE06 repeated 172 sums of the two relaxation energies to 0.3% of their mean in the wider gaps, and to 0.5% in the narrower. In one more it ended in another electronic state, and was 55% higher. A barrier that rests on an extended curve is rough. Searching 61 defects again, with three times the random moves, found a lower state at 7 of their 183 stable charges (4%).", "definitions": "Q is the mass-weighted distance along the straight line from the higher charge's minimum (x = 0) to the lower's (x = 1). A charge's relaxation energy is its energy at the other's structure above its own minimum. Its phonon energy is from the cell's curvature along Q about that minimum, and its Huang–Rhys factor counts the phonons in its relaxation. A barrier on the curves is the least classical energy at which the two states meet, with the carrier at its band's edge. Tunnelling or a crossing off the line can make a real activation energy far lower, and a repulsive centre's field adds to it. Marcus's is (released − λ)²/4λ, for the mean relaxation energy λ, where the two are within twofold. A capture is inverted if it releases more than the final charge's relaxation energy. Light's energies are vertical ones, between the level and that band's edge. They're given where they lie in the gap and both charges keep the carrier on the defect, and don't show that it glows. A width is at half height, for a Gaussian. It takes one vibration along the line for all those in the cell, and so is narrower than they would give wherever soft and stiff ones both take part. A cross-section is for direct capture by many phonons alone, into one final structure, and is the coefficient over √(3kT/m), with the density-of-states mass. It leaves out capture through excited or hydrogen-like states, other vibrations, Auger capture and light, so a real one can be far larger. The carrier is taken to be in its band, though many oxides trap holes by themselves. A host's atom between the sites, with an empty site beside it, has sometimes just swung aside by about 1 Å, with its bonds whole. A small v is a vacancy.", "notes_with_values_in_HSE06_unless_they_name_another_method": ["Some of these results are doubtful; see the notes after them."], "band_gap_eV": {"HSE06": 1.35, "DD-r²SCAN": 1.35, "HISS": 1.72, "r²SCAN": 0.96}, "level_above_valence_band_eV": {"HSE06": 0.58, "DD-r²SCAN": 0.59, "HISS": 0.69, "r²SCAN": 0.45}, "distance_between_the_minima_u½Å": {"HSE06": 2.82, "DD-r²SCAN": 2.44, "HISS": 2.74, "r²SCAN": 1.82}, "longest_move_of_an_atom_Å": {"HSE06": 0.14, "DD-r²SCAN": 0.11, "HISS": 0.13, "r²SCAN": 0.07}, "part_of_each_relaxation_energy_from_ions_beyond_the_cell_eV": 0.01, "states": [{"charge": -1, "net_spin_μB": 1, "structure_in_HSE06": "One Ga lies on a 4-fold site of As, with 4 Ga at 2.38 to 2.53 Å. One Ga lies on a 4-fold site of As, with 4 Ga at 2.40 to 2.55 Å. Those two atoms are 3.59 Å apart.", "relaxation_energy_eV": {"HSE06": 0.13, "DD-r²SCAN": 0.1, "HISS": 0.19, "r²SCAN": 0.08}, "phonon_energy_meV": {"HSE06": 13, "DD-r²SCAN": 12, "HISS": 15, "r²SCAN": 12}, "Huang_Rhys_factor": {"HSE06": 9.6, "DD-r²SCAN": 7.5, "HISS": 12.0, "r²SCAN": 5.4}}, {"charge": -2, "net_spin_μB": 0, "structure_in_HSE06": "One Ga lies on a 4-fold site of As, with 4 Ga at 2.39 to 2.52 Å. One Ga lies on a 4-fold site of As, with 4 Ga at 2.39 to 2.52 Å. Those two atoms are 3.53 Å apart.", "relaxation_energy_eV": {"HSE06": 0.24, "DD-r²SCAN": 0.19, "HISS": 0.31, "r²SCAN": 0.09}, "phonon_energy_meV": {"HSE06": 16, "DD-r²SCAN": 16, "HISS": 19, "r²SCAN": 14}, "Huang_Rhys_factor": {"HSE06": 14.0, "DD-r²SCAN": 11.0, "HISS": 16.0, "r²SCAN": 5.7}}], "electron_capture": {"reaction": "Ga_As–Ga_As(-1) + e⁻ → Ga_As–Ga_As(-2)", "centre": "repulsive", "energy_released_eV": {"HSE06": 0.77, "DD-r²SCAN": 0.76, "HISS": 1.02, "r²SCAN": 0.51}, "barrier_rests_on_an_extended_curve_in": "HISS", "barrier_on_the_curves_eV": {"HSE06": 0.22, "DD-r²SCAN": 0.26, "HISS": 0.31, "r²SCAN": 0.4}, "Marcus's_barrier_eV": {"HSE06": 0.47, "DD-r²SCAN": 0.64, "HISS": 0.58, "r²SCAN": 0.55}, "emitted_light_eV": {"HSE06": 0.53, "DD-r²SCAN": 0.57, "HISS": 0.71, "r²SCAN": 0.42}, "its_width_at_0_K_eV": {"HSE06": 0.15, "DD-r²SCAN": 0.15, "HISS": 0.19, "r²SCAN": 0.09}, "absorbed_light_that_frees_the_carrier_eV": {"HSE06": 0.9, "DD-r²SCAN": 0.86, "HISS": 1.22, "r²SCAN": 0.58}, "doubts_on_the_cross_section": "In HSE06 the capture releases over three times its relaxation energy, where one vibration gives far too little, and other routes usually take over. The coupling along the line is very weak, as it is where symmetry forbids it, so other vibrations, or a band just past the edge, may carry the capture.", "direct_multiphonon_cross_section_at_300_K_cm²": {"HSE06": 2.6e-21, "DD-r²SCAN": 5.6e-22, "HISS": 1.2e-22, "r²SCAN": 3.2e-23}, "its_range_among_the_hybrids_in_decades": 1.3, "in_HSE06": {"coupling_eV_per_u½Å": 0.0005, "coupling_taken_at": "Ga_As–Ga_As(-2)", "Sommerfeld_factor_at_300_K": 0.24, "coefficient_at_300_K_cm³_per_s": 1.2e-13, "cross_section_cm²": {"150 K": 1.2e-23, "450 K": 2.6e-20}, "its_activation_energy_near_300_K_eV": 0.17}}, "hole_capture": {"reaction": "Ga_As–Ga_As(-2) + h⁺ → Ga_As–Ga_As(-1)", "centre": "attractive", "energy_released_eV": {"HSE06": 0.58, "DD-r²SCAN": 0.59, "HISS": 0.69, "r²SCAN": 0.45}, "barrier_rests_on_an_extended_curve_in": "HSE06, DD-r²SCAN and r²SCAN", "barrier_on_the_curves_eV": {"HSE06": "0.6 to 1.1, by where the extension begins", "DD-r²SCAN": "0.9 to 1.3, by where the extension begins", "HISS": "not found, as the level stops moving", "r²SCAN": 0.55}, "Marcus's_barrier_eV": {"HSE06": 0.21, "DD-r²SCAN": 0.34, "HISS": 0.19, "r²SCAN": 0.41}, "emitted_light_eV": {"HSE06": 0.45, "DD-r²SCAN": 0.49, "HISS": 0.5, "r²SCAN": 0.37}, "its_width_at_0_K_eV": {"HSE06": 0.08, "DD-r²SCAN": 0.08, "HISS": 0.08, "r²SCAN": 0.08}, "absorbed_light_that_frees_the_carrier_eV": {"HSE06": 0.82, "DD-r²SCAN": 0.78, "HISS": 1.01, "r²SCAN": 0.54}, "doubts_on_the_cross_section": "An attractive centre often captures much faster through its hydrogen-like states.", "direct_multiphonon_cross_section_at_300_K_cm²": {"r²SCAN": 2.1e-18}, "in_HSE06": {"coupling_eV_per_u½Å": 0.03, "coupling_taken_at": "Ga_As–Ga_As(-1)", "Sommerfeld_factor_at_300_K": 8.7}}, "agreement_between_methods": {"the_level_lies": {"in the gap's lower half": "HSE06, DD-r²SCAN, HISS and r²SCAN"}, "the_electron's_capture_is": {"inverted": "HSE06, DD-r²SCAN, HISS and r²SCAN"}, "the_hole's_capture_is": {"inverted": "HSE06, DD-r²SCAN, HISS and r²SCAN"}, "range_of_λ_among_the_hybrids_as_percent_of_its_mean": 56}, "atoms_in_HSE06": {"orbital_that_takes_the_carrier": "By Löwdin's projections at x = 0.5 and one k-point, which can make like atoms differ, it has 17% on Ga2 (mostly p), 13% on Ga9 (mostly p) and 6% on As1 (mostly p), and 16% on the half of the atoms that is furthest from the defect.", "bonds_and_near_distances_that_change_most_Å_from_-1_to_-2": ["Ga9–Ga2 2.552 → 2.387", "Ga10–As1 2.440 → 2.397", "Ga8–As3 2.526 → 2.566", "Ga8–Ga2 2.546 → 2.512", "Ga6–Ga2 2.553 → 2.521", "Ga9–As2 2.453 → 2.480"], "columns": "atom | place at x = 0, in Å from the defect's middle | move to x = 1, in Å | moments at x = 0 and 1, in μB | Bader charges likewise", "nearest_atoms": ["Ga1 | 0.04 -1.25 -1.29 | -0.03 0.06 0.04 | 0.00 0.00 | -0.03 -0.01", "Ga2 | -0.04 1.25 1.29 | 0.06 0.06 -0.04 | 0.21 0.00 | 0.00 -0.01", "Ga3 | 1.29 0.08 -2.82 | 0.02 0.03 0.04 | 0.00 0.00 | 0.54 0.54", "Ga4 | 1.31 -2.76 0.05 | -0.01 0.03 0.00 | 0.00 0.00 | 0.55 0.54", "Ga5 | 1.36 0.00 2.78 | -0.06 0.01 0.01 | 0.02 0.00 | 0.55 0.54", "Ga6 | -1.77 0.01 -0.12 | -0.01 0.04 0.13 | 0.02 0.00 | 0.36 0.37", "Ga7 | -1.62 -2.59 -2.63 | 0.03 0.03 0.03 | 0.00 0.00 | 0.58 0.56", "Ga8 | -1.56 2.78 2.64 | -0.02 -0.11 -0.02 | 0.05 0.00 | 0.57 0.56", "Ga9 | 1.34 2.92 -0.07 | -0.03 -0.08 0.02 | 0.17 0.00 | 0.59 0.54", "As1 | 2.77 1.49 -1.44 | 0.05 0.05 -0.04 | 0.07 0.00 | -0.79 -0.82", "As2 | 2.71 4.30 1.42 | 0.01 0.00 -0.05 | 0.04 0.00 | -0.80 -0.82", "As3 | -0.17 4.22 4.17 | -0.01 -0.04 -0.03 | 0.00 0.00 | -0.80 -0.79", "Ga10 | 4.16 2.92 -2.84 | 0.04 0.00 -0.03 | 0.03 0.00 | 0.80 0.80"]}, "curves_in_HSE06": {"columns": "x | Q in u½Å | the cell's energy in eV above its own minimum, of Ga_As–Ga_As(-1) | of Ga_As–Ga_As(-2). Brackets mark a point that the curve leaves out, as one charge's electrons are changing their state there or before it, and a dash one that wasn't obtained.", "points": ["-4.18 | -11.77 | 2.394 | –", "-3.01 | -8.47 | 1.384 | (2.691)", "-1.95 | -5.50 | 0.597 | 1.665", "-0.99 | -2.79 | 0.154 | 0.813", "0.00 | 0.00 | 0.000 | 0.222", "0.25 | 0.70 | 0.009 | 0.128", "0.50 | 1.41 | 0.034 | 0.058", "0.75 | 2.11 | 0.071 | 0.015", "1.00 | 2.82 | 0.115 | 0.000", "1.77 | 4.99 | (0.357) | 0.156", "2.49 | 7.02 | (0.869) | 0.631", "3.16 | 8.90 | (1.683) | 1.435", "3.81 | 10.73 | – | 2.644"]}, "host_crystal": {"primitive_cell_Å": ["2.8340 -2.8341 0.0000", "-2.8340 0.0000 -2.8340", "2.8340 2.8341 0.0000"], "supercell_matrix": [[3, 6, 3], [3, 0, 3], [3, 0, -3]], "nearest_image_Å": 17, "means_over_directions_in_r²SCAN": {"optical_permittivity": 11.67, "static_permittivity": 13.6, "mean_longitudinal_optical_phonon_meV": 36}, "masses_of_one_band_and_valley_in_HSE06": {"electron": {"density_of_states": 0.061, "harmonic_mean": 0.061}, "hole": {"density_of_states": 0.58, "harmonic_mean": 0.13}}}, "notes_on_the_results": {"notes_with_values_in_HSE06_unless_they_name_another_method": ["In HISS the level stops moving along the line before it reaches the valence band. An excited state, which an extended curve may follow, or other motions could still take it there, so this doesn't show that holes are captured slowly.", "In HISS the carrier moves to other atoms on the way to the valence band, and the curves follow it. Its first orbital might still reach the band.", "In this host bonds that should be equal can come out slightly unequal. "]}, "run_times": ["HSE06 relaxation and search for lower electronic states in our DFT code, 3 runs (216 atoms): 26 to 41 s each on one H100.", "HSE06 in our DFT code: both charges' relaxations, the points of both curves, and the searches for lower electronic states (216 atoms): 320 s on one H100.", "HSE06 relaxation of the perfect supercell, and band edges in the primitive cell, in our DFT code (216 atoms): 13 s on one H200.", "HSE06 electron–phonon couplings with the band edges in our DFT code (216 atoms): 171 s on one H100.", "DD-r²SCAN in our DFT code: both charges' relaxations, the points of both curves, and the searches for lower electronic states (216 atoms): 382 s on one H100.", "DD-r²SCAN relaxation of the perfect supercell, and band edges in the primitive cell, in our DFT code (216 atoms): 17 s on one H100.", "HISS in our DFT code: both charges' relaxations, the points of both curves, and the searches for lower electronic states (216 atoms): 335 s on one H100.", "HISS relaxation of the perfect supercell, and band edges in the primitive cell, in our DFT code (216 atoms): 24 s on one H100.", "r²SCAN in our DFT code: both charges' relaxations, the points of both curves, and the searches for lower electronic states (216 atoms): 2,639 s on 32 vCPUs (AMD EPYC 9755).", "r²SCAN relaxation of the perfect supercell, and band edges in the primitive cell, in our DFT code (216 atoms): 34 s on 32 vCPUs (AMD EPYC)."]}